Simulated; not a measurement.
{"formula": "CsPbBrCl2", "space_group": "P4/mbm", "property": "refractive index and optical absorption", "method": {"name": "r²SCAN+rVV10 by independent particles, moved to HSE06's gap, without excitons, local fields, phonons or spin–orbit coupling", "program": "dft", "known_error": "In our tests on 54 crystals with direct gaps over 1.2 eV, it missed the refractive index measured below the gap by 3% on average, while Abbe numbers were about a quarter too high, and absorption near the edge was often only half the measured."}, "notes": ["If p, d or f levels of Pb form a band edge, spin–orbit coupling mixes them, which can shrink the spread between polarisations.", "The onsets share the error of HSE06's gap. In our tests on 56 compounds of Tl, Pb or Bi, HSE06 without spin–orbit coupling missed the measured gap by 0.5 eV on average, and was usually too wide.", "If this is a halide perovskite, its gap with the coupling is far too narrow: in our tests by 0.5 eV with germanium, and in static cubic cells by 1.1 to 2.1 with tin and 1.5 with lead.", "The remaining notes are on the crystal's structure and ground state.", "Without spin–orbit coupling, the gap in r²SCAN+rVV10 of a halide of Tl or Pb is typically about 10% too narrow.", "With spin–orbit coupling a gap in r²SCAN+rVV10 is usually too narrow, so it needn't be nearer the real one than the gap without."], "caution": "Some of these results are doubtful; see the notes after them.", "values": {"refractive_index_at_long_wavelengths": 1.97, "electronic_permittivity": 3.88, "refractive_index_at_589_nm": 2.08, "refractive_index_at_589_nm_by_polarisation": {"across c": 1.99, "along c": 2.25}, "birefringence_at_long_wavelengths": 0.162, "birefringence_at_589_nm": 0.256, "abbe_number": null, "onset_of_direct_absorption_at_1_per_μm_eV": 2.66, "onset_above_band_gap_eV": 0.05, "onset_of_direct_absorption_at_10_per_μm_eV": 3.53, "direct_absorption_at_589_nm_per_μm": 0, "efficiency_of_an_ideal_solar_cell_0.5_μm_thick_by_direct_absorption_percent": 8.9}, "structure": {"cell": {"a": 7.732, "c": 5.985}, "sites": [["Cs", "2c", 0, 0.5, 0.5], ["Pb", "2a", 0, 0, 0], ["Br", "2b", 0, 0, 0.5], ["Cl", "4g", 0.178, 0.678, 0]], "relaxed_in": "r²SCAN+rVV10", "starting_structure": "a calculated one, made by putting other elements into a structure from the Materials Project or the Crystallography Open Database and relaxing it with the learned potential PET-OMat"}, "ground_state": {"method": "r²SCAN+rVV10", "program": "dft", "energy_above_hull_meV_per_atom": 11, "magnetic_order": "none"}, "notes_on_the_results": {"notes": ["Every transition is moved up by 0.34 eV, which makes the least direct gap 2.61 eV, as in HSE06. That is also its band gap.", "The transition across r²SCAN+rVV10's least direct gap, at Z, is allowed: its Kane energy 2|p|²/m is 3.93 eV, as a mean over polarisations (0.00 across c and 12 along c).", "Some polarisation reaches 1 per μm at 2.62 eV, and at 3.16 eV all of them do, a spread of 0.54 eV. By axis, it is first reached at 3.16 eV across c and 2.62 eV along c.", "Up to 10 eV, the mean ε₂, smoothed by 0.1 eV, has peaks of 3.0 at 4.5 eV and 3.9 at 5.5 eV.", "The mean index rises by 0.1240 from 656 to 486 nm, for an Abbe number of 8.7, which doesn't count, since the crystal absorbs at or near those wavelengths.", "Sunlight (AM1.5G) offers 4.9 mA/cm² above the band gap of 2.61 eV, of which a film 500 nm thick on a mirror, with no reflection at its front, absorbs 4.2. With only the radiative loss of a perfect absorber with that gap, a film's efficiency would be 8.9%.", "Spin–orbit coupling, which is left out, narrows the least direct gap by 0.90 eV, and may move the onsets by as much. The absorption at 589 nm could then be much stronger. A solar cell's efficiency could be far from this one."]}, "run_times": {"this_property": ["HSE06 single point with band energies (10 atoms, 36 k-points, bands at 2 k-points): 9 s on 16 vCPUs (AMD EPYC).", "r²SCAN+rVV10 single point with independent-particle optics (10 atoms, 48 k-points, 12-point k-mesh for the optics, 105 bands, k·p interpolation between the k-points): 22 s on 4 vCPUs (AMD EPYC).", "r²SCAN+rVV10 single point with independent-particle optics (10 atoms, 48 k-points, 1 k-point for the optics, 21 empty bands): 10 s on 4 vCPUs (AMD EPYC).", "Together these used 4.5 vCPU-minutes."]}}